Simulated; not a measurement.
{"pair": "Ta–W", "atomic_numbers": [73, 74], "series": ["Short-range repulsion between Ta and another atom", "Short-range repulsion between W and another atom"], "about": "The energy of two neutral atoms as they're pushed together, over that of the separate atoms in the same method. It sets how an ion scatters and slows in plasma etching, sputtering and implantation. Each value is that of the lowest electronic state found with the nuclei at rest. A real collision can be too fast to stay in that state, and can eject electrons, and in a solid the neighbours change the last few eV.", "method": "All-electron calculations in PySCF, spin-unrestricted, with scalar relativity (spin-free X2C), Gaussian nuclei, density fitting and no spin–orbit coupling. The basis is Dyall's uncontracted all-electron triple-zeta one, to which we added even-tempered diffuse functions, and d and f functions in its gaps. It has no counterpoise correction. Of the functionals, r²SCAN is the main one, and only ωB97M-V has a term for dispersion.", "search": "At each distance r²SCAN searched the spins and the numbers of filled σ, π, δ and φ orbitals, in the like double-zeta basis, with real orbitals and the symmetry C2v. It moved one electron at a time, tried the neighbouring distances' configurations and orbitals, and tried opposite spins on the two atoms. The other methods ranked up to twelve of its configurations within 2 eV of its lowest, in that basis. Its own lowest few and each of theirs were then run in the triple-zeta basis, where each method gives its lowest. They all start from r²SCAN's orbitals, so they can miss a state that it puts higher or lacks, as where Hartree–Fock would part the two spins further, or slide into another of the same symmetry. No solution's stability was tested, so one may be a saddle point, and too high. For each free atom, up to eight within 2 eV were run in every method. A d-block atom was also run from every high-spin filling of its s and d orbitals, and of their hybrids. Under about 100 eV, Hartree–Fock then made a like search of its own for the pair, and gives the lower of its two results. MP2 and CCSD(T) weren't run on that search's states.", "formulas": "ZBL, Kr–C and Molière aren't calculations of this pair. They're the general screened Coulomb formulas that simulators of sputtering and implantation use, with the last two on Firsov's screening length, as in SDTrimSP's manual (Mutzke et al., report IPP 2019-02).", "numerical_checks": "A sample of 89 pairs was searched again, about twice as widely. Atoms with open d shells are the hardest to search, and there is one such atom in 39 of those pairs, and two in 14. Of the sample's 1845 distances, the second search was over 0.05 eV lower at 5 (at worst by 0.08 eV, for Mg–La at 2.2 Å, or 4% of its energy of 2.11 eV), and the first at 4 (at worst by 0.12 eV, for Br–Zr at 2 Å, or 7.1% of its energy of -1.67 eV). At 24 test geometries of 12 pairs, a much finer grid, exact integrals on the same density, and dropping fewer nearly dependent functions each moved r²SCAN's repulsion by at most 0.004 eV, and at most 0.7%.", "lab_check": "This sort of pair hasn't been checked against measurements, which we have only for pairs of noble gases. Pairs of noble gases missed our check against 26 curves of 14 pairs, which were fitted to the scattering of fast beams between 1954 and 1974, and mostly come from one review (Leonas, Sov. Phys. Usp. 15, 266 (1973)). At the middles of those curves, from 0.4 to 78 eV, r²SCAN's closest approach is off by a mean 5.4% (the mark was 5%, the signed mean is +3.7% and the worst 13%), CCSD(T)'s by 5.4% and the ZBL formula's by 9.7%. In its changes between pairs, of a mean 0.61 Å, r²SCAN is off by 21% (the mark was a third), with the right sign in 219 of the 222 over 0.1 Å.", "doubts": ["All the methods lack spin–orbit coupling, which is strong in Ta and W. In rough tests of six pairs with W, Pt, Pb or Bi (smeared r²SCAN without spin, in the double-zeta basis), it raised the repulsion by 8 to 48% at 2 to 5 eV, and moved it by up to 5% near 35 eV, and by at most 0.6% over 200 eV. So the last few eV are probably too low, and the free atom's spin needn't be the real one's."], "free_atoms_in_r²SCAN": {"Ta": {"spin": 3, "highest_filled_level_eV": -4.72}, "W": {"spin": 6, "highest_filled_level_eV": -4.3}}, "energies_eV": [{"distance_Å": 0.45, "r²SCAN": 7146.6, "LDA": 7130.5, "PBE0": 7143.3, "ωB97M-V": 7146.8, "Hartree–Fock": 7152.7, "ZBL": 8454.7, "Kr–C": 6994.6, "Molière": 8949.7}, {"distance_Å": 0.5, "r²SCAN": 5021.7, "LDA": 5008.9, "PBE0": 5018.6, "ωB97M-V": 5021.5, "Hartree–Fock": 5022.6, "ZBL": 6060.4, "Kr–C": 4935.0, "Molière": 6494.9}, {"distance_Å": 0.6, "r²SCAN": 2543.8, "LDA": 2534.3, "PBE0": 2541.8, "ωB97M-V": 2543.3, "Hartree–Fock": 2543.8, "ZBL": 3283.0, "Kr–C": 2591.7, "Molière": 3529.0}, {"distance_Å": 0.7, "r²SCAN": 1362.4, "LDA": 1355.1, "PBE0": 1361.2, "ωB97M-V": 1362.4, "Hartree–Fock": 1363.7, "ZBL": 1875.4, "Kr–C": 1434.8, "Molière": 1974.9}, {"distance_Å": 0.8, "r²SCAN": 765.0, "LDA": 758.9, "PBE0": 764.4, "ωB97M-V": 765.4, "Hartree–Fock": 768.5, "ZBL": 1115.0, "Kr–C": 824.0, "Molière": 1128.7}, {"distance_Å": 0.9, "r²SCAN": 440.3, "LDA": 435.2, "PBE0": 440.2, "ωB97M-V": 441.0, "Hartree–Fock": 445.4, "ZBL": 684.7, "Kr–C": 485.7, "Molière": 655.4}, {"distance_Å": 1.0, "r²SCAN": 258.1, "LDA": 253.8, "PBE0": 258.2, "ωB97M-V": 258.9, "Hartree–Fock": 264.0, "ZBL": 432.2, "Kr–C": 291.7, "Molière": 385.3}, {"distance_Å": 1.1, "r²SCAN": 152.9, "LDA": 149.0, "PBE0": 153.1, "ωB97M-V": 153.7, "Hartree–Fock": 159.3, "ZBL": 279.6, "Kr–C": 177.7, "Molière": 228.8}, {"distance_Å": 1.2, "r²SCAN": 90.35, "LDA": 86.72, "PBE0": 90.61, "ωB97M-V": 91.19, "Hartree–Fock": 97.06, "ZBL": 184.9, "Kr–C": 109.4, "Molière": 137.0}, {"distance_Å": 1.3, "r²SCAN": 52.34, "LDA": 48.87, "PBE0": 52.58, "ωB97M-V": 53.18, "Hartree–Fock": 59.24, "ZBL": 124.7, "Kr–C": 67.89, "Molière": 82.63}, {"distance_Å": 1.4, "r²SCAN": 29.04, "LDA": 25.69, "PBE0": 29.28, "ωB97M-V": 29.91, "Hartree–Fock": 36.11, "ZBL": 85.58, "Kr–C": 42.43, "Molière": 50.12}, {"distance_Å": 1.5, "r²SCAN": 14.89, "LDA": 11.63, "PBE0": 15.15, "ωB97M-V": 15.82, "Hartree–Fock": 22.17, "ZBL": 59.7, "Kr–C": 26.67, "Molière": 30.56}, {"distance_Å": 1.6, "r²SCAN": 6.54, "LDA": 3.345, "PBE0": 6.824, "ωB97M-V": 7.553, "Hartree–Fock": 13.92, "ZBL": 42.23, "Kr–C": 16.84, "Molière": 18.72}, {"distance_Å": 1.8, "r²SCAN": -1.095, "LDA": -4.077, "PBE0": -0.702, "ωB97M-V": 0.076, "Hartree–Fock": 5.374, "ZBL": 21.91, "Kr–C": 6.798, "Molière": 7.099}, {"distance_Å": 2.0, "r²SCAN": -3.464, "LDA": -6.267, "PBE0": -3.024, "ωB97M-V": -2.232, "Hartree–Fock": 2.295, "ZBL": 11.79, "Kr–C": 2.779, "Molière": 2.727}], "closest_approach": {"about": "The turning point of a head-on collision with that energy in the centre-of-mass frame, by interpolating each method's energies.", "values": [{"energy_eV": 1, "distance_Å": {"r²SCAN": 1.718, "LDA": 1.643, "PBE0": 1.729, "ωB97M-V": 1.757, "ZBL": 2.875, "Kr–C": 2.231, "Molière": 2.212}, "formulas'_errors_in_%_of_r²SCAN's_distance": {"ZBL": 67.4, "Kr–C": 29.9, "Molière": 28.7}, "of_the_methods_but_Hartree–Fock": {"spread_in_%_of_r²SCAN's_distance": 6.6, "against_ZBL": "all stop the atoms closer together"}}, {"energy_eV": 3, "distance_Å": {"r²SCAN": 1.667, "LDA": 1.606, "PBE0": 1.674, "ωB97M-V": 1.693, "Hartree–Fock": 1.935, "ZBL": 2.474, "Kr–C": 1.983, "Molière": 1.98}, "formulas'_errors_in_%_of_r²SCAN's_distance": {"ZBL": 48.4, "Kr–C": 19.0, "Molière": 18.8}, "of_the_methods_but_Hartree–Fock": {"spread_in_%_of_r²SCAN's_distance": 5.2, "against_ZBL": "all stop the atoms closer together"}}, {"energy_eV": 10, "distance_Å": {"r²SCAN": 1.552, "LDA": 1.516, "PBE0": 1.555, "ωB97M-V": 1.564, "Hartree–Fock": 1.669, "ZBL": 2.055, "Kr–C": 1.715, "Molière": 1.729}, "formulas'_errors_in_%_of_r²SCAN's_distance": {"ZBL": 32.4, "Kr–C": 10.5, "Molière": 11.4}, "of_the_methods_but_Hartree–Fock": {"spread_in_%_of_r²SCAN's_distance": 3.1, "against_ZBL": "all stop the atoms closer together"}}, {"energy_eV": 30, "distance_Å": {"r²SCAN": 1.395, "LDA": 1.377, "PBE0": 1.396, "ωB97M-V": 1.4, "Hartree–Fock": 1.438, "ZBL": 1.703, "Kr–C": 1.475, "Molière": 1.504}, "formulas'_errors_in_%_of_r²SCAN's_distance": {"ZBL": 22.1, "Kr–C": 5.7, "Molière": 7.8}, "of_the_methods_but_Hartree–Fock": {"spread_in_%_of_r²SCAN's_distance": 1.6, "against_ZBL": "all stop the atoms closer together"}}, {"energy_eV": 100, "distance_Å": {"r²SCAN": 1.181, "LDA": 1.174, "PBE0": 1.181, "ωB97M-V": 1.182, "Hartree–Fock": 1.194, "ZBL": 1.358, "Kr–C": 1.219, "Molière": 1.262}, "formulas'_errors_in_%_of_r²SCAN's_distance": {"ZBL": 15.0, "Kr–C": 3.2, "Molière": 6.9}, "of_the_methods_but_Hartree–Fock": {"spread_in_%_of_r²SCAN's_distance": 0.7, "against_ZBL": "all stop the atoms closer together"}}, {"energy_eV": 300, "distance_Å": {"r²SCAN": 0.972, "LDA": 0.969, "PBE0": 0.972, "ωB97M-V": 0.972, "Hartree–Fock": 0.975, "ZBL": 1.083, "Kr–C": 0.994, "Molière": 1.048}, "formulas'_errors_in_%_of_r²SCAN's_distance": {"ZBL": 11.5, "Kr–C": 2.4, "Molière": 7.8}, "of_the_methods_but_Hartree–Fock": {"spread_in_%_of_r²SCAN's_distance": 0.3, "against_ZBL": "all stop the atoms closer together"}}, {"energy_eV": 1000, "distance_Å": {"r²SCAN": 0.753, "LDA": 0.752, "PBE0": 0.753, "ωB97M-V": 0.753, "Hartree–Fock": 0.753, "ZBL": 0.822, "Kr–C": 0.764, "Molière": 0.822}, "formulas'_errors_in_%_of_r²SCAN's_distance": {"ZBL": 9.2, "Kr–C": 1.5, "Molière": 9.2}, "of_the_methods_but_Hartree–Fock": {"spread_in_%_of_r²SCAN's_distance": 0.2, "against_ZBL": "all stop the atoms closer together"}}, {"energy_eV": 3000, "distance_Å": {"r²SCAN": 0.575, "LDA": 0.574, "PBE0": 0.575, "ωB97M-V": 0.575, "Hartree–Fock": 0.575, "ZBL": 0.616, "Kr–C": 0.576, "Molière": 0.628}, "formulas'_errors_in_%_of_r²SCAN's_distance": {"ZBL": 7.1, "Kr–C": 0.3, "Molière": 9.2}, "of_the_methods_but_Hartree–Fock": {"spread_in_%_of_r²SCAN's_distance": 0.1, "against_ZBL": "all stop the atoms closer together"}}]}, "momentum_transfer_cross_section": {"about": "The classical scattering integral of 1 − cos θ over the impact area, at that energy in the centre-of-mass frame, by our own quadrature. A calculated curve counts only where it's positive, so the pair's attraction is left out. The nuclear stopping is the energy that the moving atom loses to one at rest, integrated over the impact area, and so is that area times half its loss in a head-on collision. It's for the elements' mean masses, and leaves out electronic stopping.", "values": [{"energy_eV": 100, "area_Å²": {"r²SCAN": 4.9, "LDA": 4.84, "PBE0": 4.91, "ωB97M-V": 4.91, "ZBL": 6.61, "Kr–C": 5.22, "Molière": 5.54}, "formulas'_errors_in_%_of_r²SCAN's_area": {"ZBL": 34.8, "Kr–C": 6.4, "Molière": 12.9}, "nuclear_stopping": {"Ta on W": {"energy_in_the_laboratory_eV": 198, "eV_Å²": {"r²SCAN": 487.0, "ZBL": 656.0}}, "W on Ta": {"energy_in_the_laboratory_eV": 202, "eV_Å²": {"r²SCAN": 494.0, "ZBL": 666.0}}}}, {"energy_eV": 300, "area_Å²": {"r²SCAN": 3.4, "LDA": 3.38, "PBE0": 3.4, "ωB97M-V": 3.4, "ZBL": 4.27, "Kr–C": 3.55, "Molière": 3.89}, "formulas'_errors_in_%_of_r²SCAN's_area": {"ZBL": 25.5, "Kr–C": 4.4, "Molière": 14.4}, "nuclear_stopping": {"Ta on W": {"energy_in_the_laboratory_eV": 595, "eV_Å²": {"r²SCAN": 1010.0, "ZBL": 1270.0}}, "W on Ta": {"energy_in_the_laboratory_eV": 605, "eV_Å²": {"r²SCAN": 1030.0, "ZBL": 1290.0}}}}, {"energy_eV": 1000, "area_Å²": {"r²SCAN": 2.1, "LDA": 2.09, "PBE0": 2.1, "ωB97M-V": 2.1, "ZBL": 2.52, "Kr–C": 2.17, "Molière": 2.47}, "formulas'_errors_in_%_of_r²SCAN's_area": {"ZBL": 20.0, "Kr–C": 3.4, "Molière": 17.9}, "nuclear_stopping": {"Ta on W": {"energy_in_the_laboratory_eV": 1984, "eV_Å²": {"r²SCAN": 2080.0, "ZBL": 2500.0}}, "W on Ta": {"energy_in_the_laboratory_eV": 2016, "eV_Å²": {"r²SCAN": 2110.0, "ZBL": 2540.0}}}}, {"energy_eV": 3000, "area_Å²": {"r²SCAN": 1.25, "LDA": 1.25, "PBE0": 1.25, "ωB97M-V": 1.25, "ZBL": 1.46, "Kr–C": 1.27, "Molière": 1.5}, "formulas'_errors_in_%_of_r²SCAN's_area": {"ZBL": 16.3, "Kr–C": 1.7, "Molière": 19.7}, "nuclear_stopping": {"Ta on W": {"energy_in_the_laboratory_eV": 5953, "eV_Å²": {"r²SCAN": 3730.0, "ZBL": 4340.0}}, "W on Ta": {"energy_in_the_laboratory_eV": 6048, "eV_Å²": {"r²SCAN": 3790.0, "ZBL": 4410.0}}}}]}, "electronic_states": {"about": "In r²SCAN. The screening is the energy as a share of the bare nuclei's repulsion. The spin is the excess of electrons with one spin over those with the other, or 2S. Where S² is well over S(S + 1), the determinant mixes several spin states, and its spin needn't be the true ground state's. Other methods' spins are given where their lowest configuration's differs. A dipole is positive if the second atom's end is. The next configuration's energy is over the lowest's, and is given only where one that was run lies within 1 eV. It has to differ in its numbers of σ, π, δ or φ electrons, or of doubly filled orbitals.", "values": [{"distance_Å": 0.45, "screening": 0.0413, "electrons": "49 σ, 62 π, 28 δ, 8 φ", "spin": 1, "S²": 1.77, "highest_filled_level_eV": -3.21, "dipole_D": 0.11, "spin_in_other_methods": {"LDA": 3, "PBE0": 3, "ωB97M-V": 3, "Hartree–Fock": 3}, "next_configuration_eV": 0.39, "starts_tried": 16}, {"distance_Å": 0.5, "screening": 0.0323, "electrons": "49 σ, 62 π, 28 δ, 8 φ", "spin": 1, "S²": 1.76, "highest_filled_level_eV": -2.93, "dipole_D": -0.26, "spin_in_other_methods": {"LDA": 3, "PBE0": 3, "ωB97M-V": 3, "Hartree–Fock": 3}, "next_configuration_eV": 0.66, "starts_tried": 18}, {"distance_Å": 0.6, "screening": 0.0196, "electrons": "51 σ, 60 π, 28 δ, 8 φ", "spin": 1, "S²": 0.75, "highest_filled_level_eV": -1.74, "dipole_D": -1.09, "next_configuration_eV": 0.15, "starts_tried": 10}, {"distance_Å": 0.7, "screening": 0.0123, "electrons": "51 σ, 60 π, 28 δ, 8 φ", "spin": 1, "S²": 0.75, "highest_filled_level_eV": -1.81, "dipole_D": -4.58, "next_configuration_eV": 0.24, "starts_tried": 7}, {"distance_Å": 0.8, "screening": 0.00787, "electrons": "51 σ, 60 π, 28 δ, 8 φ", "spin": 1, "S²": 0.76, "highest_filled_level_eV": -2.44, "dipole_D": -1.15, "next_configuration_eV": 0.72, "starts_tried": 6}, {"distance_Å": 0.9, "screening": 0.00509, "electrons": "51 σ, 60 π, 28 δ, 8 φ", "spin": 1, "S²": 0.75, "highest_filled_level_eV": -2.69, "dipole_D": -0.9, "starts_tried": 6}, {"distance_Å": 1.0, "screening": 0.00332, "electrons": "51 σ, 60 π, 28 δ, 8 φ", "spin": 1, "S²": 0.75, "highest_filled_level_eV": -2.79, "dipole_D": -0.97, "starts_tried": 6}, {"distance_Å": 1.1, "screening": 0.00216, "electrons": "51 σ, 60 π, 28 δ, 8 φ", "spin": 1, "S²": 0.75, "highest_filled_level_eV": -2.88, "dipole_D": -1.04, "starts_tried": 6}, {"distance_Å": 1.2, "screening": 0.00139, "electrons": "51 σ, 60 π, 28 δ, 8 φ", "spin": 1, "S²": 0.75, "highest_filled_level_eV": -3.01, "dipole_D": -1.02, "starts_tried": 18}, {"distance_Å": 1.3, "screening": 0.000875, "electrons": "51 σ, 60 π, 28 δ, 8 φ", "spin": 1, "S²": 0.75, "highest_filled_level_eV": -3.21, "dipole_D": -0.92, "starts_tried": 18}, {"distance_Å": 1.4, "screening": 0.000523, "electrons": "51 σ, 60 π, 28 δ, 8 φ", "spin": 1, "S²": 0.75, "highest_filled_level_eV": -3.5, "dipole_D": -0.8, "starts_tried": 24}, {"distance_Å": 1.5, "screening": 0.000287, "electrons": "51 σ, 60 π, 28 δ, 8 φ", "spin": 1, "S²": 0.75, "highest_filled_level_eV": -3.86, "dipole_D": -0.71, "starts_tried": 28}, {"distance_Å": 1.6, "screening": 0.000135, "electrons": "51 σ, 60 π, 28 δ, 8 φ", "spin": 1, "S²": 0.75, "highest_filled_level_eV": -4.11, "dipole_D": -0.69, "next_configuration_eV": 0.93, "starts_tried": 28}, {"distance_Å": 1.8, "screening": -2.53e-05, "electrons": "52 σ, 60 π, 27 δ, 8 φ", "spin": 1, "S²": 0.86, "highest_filled_level_eV": -4.26, "dipole_D": -0.49, "next_configuration_eV": 0.55, "starts_tried": 31}, {"distance_Å": 2.0, "screening": -8.91e-05, "electrons": "52 σ, 60 π, 27 δ, 8 φ", "spin": 1, "S²": 1.44, "highest_filled_level_eV": -3.82, "dipole_D": -0.59, "spin_in_other_methods": {"ωB97M-V": 3}, "next_configuration_eV": 0.28, "starts_tried": 35}]}, "convergence_with_the_basis": [{"distance_Å": 0.6, "r²SCAN_eV": {"double_zeta": 2564.6, "triple_zeta": 2543.8, "quadruple_zeta": 2538.2}, "triple_over_quadruple_in_%": 0.2}, {"distance_Å": 1.0, "r²SCAN_eV": {"double_zeta": 263.9, "triple_zeta": 258.1, "quadruple_zeta": 254.9}, "triple_over_quadruple_in_%": 1.3}, {"distance_Å": 1.4, "r²SCAN_eV": {"double_zeta": 29.57, "triple_zeta": 29.04, "quadruple_zeta": 28.29}, "triple_over_quadruple_in_%": 2.6}, {"distance_Å": 1.6, "r²SCAN_eV": {"double_zeta": 6.907, "triple_zeta": 6.54, "quadruple_zeta": 6.261}, "triple_over_quadruple_in_%": 4.4}], "against_VASP": {"about": "How close VASP's PAW files can come. These are other runs than those above: r²SCAN without spin and with Fermi smearing of 0.3 eV, for the pair and its atoms, so that both codes treat spin and occupations alike. The values are free energies. VASP had its PBE-made files, a cubic box of 11 Å and the stated cutoff. Its error is against PySCF with all electrons, and includes those of its frozen cores, its overlapping spheres, its cutoff and its box, and that of PySCF's basis. The box's reached 3.5% in tests with Cs, at 3 eV. VASP's error is given as a percentage only where the all-electron repulsion is over 3 eV. A null is a run that didn't converge or finish, as VASP's may not where its spheres overlap far.", "values": [{"distance_Å": 1.2, "all_electrons_eV": 86.75, "VASP_eV": {"Ta and W at 400 eV": 7.372, "Ta_pv and W_sv at 400 eV": 94.93, "Ta_sv_GW and W_sv_GW at 900 eV": 93.61}, "error_in_%": {"Ta and W at 400 eV": -91.5, "Ta_pv and W_sv at 400 eV": 9.4, "Ta_sv_GW and W_sv_GW at 900 eV": 7.9}}, {"distance_Å": 1.3, "all_electrons_eV": 48.76, "VASP_eV": {"Ta and W at 400 eV": -0.284, "Ta_pv and W_sv at 400 eV": 54.28, "Ta_sv_GW and W_sv_GW at 900 eV": 54.05}, "error_in_%": {"Ta and W at 400 eV": -100.6, "Ta_pv and W_sv at 400 eV": 11.3, "Ta_sv_GW and W_sv_GW at 900 eV": 10.8}}, {"distance_Å": 1.4, "all_electrons_eV": 25.49, "VASP_eV": {"Ta and W at 400 eV": -4.819, "Ta_pv and W_sv at 400 eV": 28.61, "Ta_sv_GW and W_sv_GW at 900 eV": 28.7}, "error_in_%": {"Ta and W at 400 eV": -118.9, "Ta_pv and W_sv at 400 eV": 12.2, "Ta_sv_GW and W_sv_GW at 900 eV": 12.6}}, {"distance_Å": 1.5, "all_electrons_eV": 11.37, "VASP_eV": {"Ta and W at 400 eV": -7.232, "Ta_pv and W_sv at 400 eV": 12.97, "Ta_sv_GW and W_sv_GW at 900 eV": 13.11}, "error_in_%": {"Ta and W at 400 eV": -163.6, "Ta_pv and W_sv at 400 eV": 14.1, "Ta_sv_GW and W_sv_GW at 900 eV": 15.4}}, {"distance_Å": 1.6, "all_electrons_eV": 2.951, "VASP_eV": {"Ta and W at 400 eV": -8.354, "Ta_pv and W_sv at 400 eV": 3.775, "Ta_sv_GW and W_sv_GW at 900 eV": 3.877}}, {"distance_Å": 1.8, "all_electrons_eV": -4.903, "VASP_eV": {"Ta and W at 400 eV": -8.9, "Ta_pv and W_sv at 400 eV": -4.626, "Ta_sv_GW and W_sv_GW at 900 eV": -4.676}}, {"distance_Å": 2.0, "all_electrons_eV": -7.176, "VASP_eV": {"Ta and W at 400 eV": -8.479, "Ta_pv and W_sv at 400 eV": -7.049, "Ta_sv_GW and W_sv_GW at 900 eV": -7.137}}, {"distance_Å": 2.2, "all_electrons_eV": -7.105, "VASP_eV": {"Ta and W at 400 eV": -7.487, "Ta_pv and W_sv at 400 eV": -7.032, "Ta_sv_GW and W_sv_GW at 900 eV": -7.087}}, {"distance_Å": 2.4, "all_electrons_eV": -6.169, "VASP_eV": {"Ta and W at 400 eV": -6.24, "Ta_pv and W_sv at 400 eV": -6.111, "Ta_sv_GW and W_sv_GW at 900 eV": -6.141}}]}, "notes_on_the_results": {"doubts": ["It has no MP2 or CCSD(T), since these atoms' levels have no common gap under which to freeze their cores and leave few enough electrons."]}, "run_times": ["a free atom's levels in PySCF, in r²SCAN and then Hartree–Fock, to choose its frozen core, 2 runs (1 atoms): 18 to 37 s each on 16 vCPUs (AMD EPYC).", "all-electron runs of a free atom in PySCF: a search of its configurations in r²SCAN, and then LDA, PBE0, ωB97M-V, Hartree–Fock, 2 runs (1 atoms): 261 to 311 s each on 16 vCPUs (AMD EPYC).", "all-electron runs of the pair at each distance in PySCF: a search of its configurations in r²SCAN, and then LDA, PBE0, ωB97M-V, Hartree–Fock (2 atoms): 23,600 s on 32 vCPUs (Intel Xeon).", "a search of the pair's configurations, in all-electron Hartree–Fock in PySCF (2 atoms): 6,794 s on 32 vCPUs (Intel Xeon).", "all-electron runs of a free atom in PySCF, from each high-spin filling of its s and d orbitals: r²SCAN, LDA, PBE0, ωB97M-V, Hartree–Fock, 2 runs (1 atoms): 156 to 191 s each on 16 vCPUs (AMD EPYC).", "all-electron r²SCAN single points without spin in PySCF, of the pair and its atoms (2 atoms): 993 s on 16 vCPUs (AMD EPYC)."]}